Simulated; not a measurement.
{"formula": "Y6IrS4", "space_group": "Cmcm", "property": "Mössbauer parameters", "of": {"nucleus": "193Ir"}, "method": {"name": "r²SCAN", "program": "dft", "known_error": "These runs use the DFT code's usual PAW data, as the ground state did."}, "notes": ["The hyperfine field rests on the calculated magnetic order, leaves out its orbital and dipolar parts, which can be as large, and isn't given as a value. It has hardly been tested at this nucleus, and may be several times off.", "Spin–orbit coupling is left out, which can move the gradients at and beside Ir. In our tests it moved some heavy elements' by next to nothing, and Bi's in Bi₂Se₃ by over half."], "caution": "The crystal's structure or ground state is in some doubt; see the notes after the results.", "values": {"sites": {"Ir": {"isomer_shift_mm_per_s": 2.04, "quadrupole_splitting_mm_per_s": -5.26, "Vzz_1e21_V_per_m2": -32.6, "asymmetry": 0.53, "Vzz_axis": "along c", "contact_hyperfine_field_T": null}}}, "structure": {"cell": {"a": 3.852, "b": 12.91, "c": 20.075}, "sites": [["Y", "4a", 0, 0, 0], ["Y", "4c", 0, 0.1761, 0.25], ["Y", "8f", 0, 0.2716, 0.59], ["Y", "8f", 0, 0.4397, 0.1669], ["Ir", "4c", 0, 0.8306, 0.25], ["S", "8f", 0, 0.0859, 0.1236], ["S", "8f", 0, 0.3597, 0.0381]], "relaxed_in": "r²SCAN", "starting_structure": "a guess, made by putting other elements into another crystal's structure, and relaxing or resizing it with learned potentials"}, "ground_state": {"method": "r²SCAN", "program": "dft", "energy_above_hull_meV_per_atom": 0, "magnetic_order": "ferromagnetic", "kind_of_order_is_decided_in_this_method": false}, "notes_on_the_results": {"notes": ["The parameters are for atoms at rest. Velocities are for the γ ray of 73 keV. The splitting has the sign of eQVzz, for the ground level's tabulated quadrupole moment Q of +751 mb (Stone, IAEA, INDC(NDS)-0833, 2021).", "At Ir the calculation gives a contact hyperfine field of +17.1 T, counted as positive along the crystal's net spin moment.", "By Löwdin's projections in the DFT code, Ir's d orbitals hold 8.09 electrons, and dxy + dx²−y² − (dxz + dyz)/2 − dz² is +0.05, with z along the axis of Vzz. These counts move charge from anions to cations, so they compare only between sites with like neighbours, and to about 0.03 electron. A positive imbalance makes Vzz more positive, but uneven p orbitals, which aren't counted, often outweigh it.", "The isomer shift is against Ir metal, from the density at the nucleus by a straight line that is fitted to the measured shifts of 7 sites. So few sites make the known error itself unsure, and five of them are complex ions, which we calculated in salts of our own choice.", "The remaining notes are on the crystal's structure and ground state.", "The magnetic order is undecided, since no order with opposed spins was tried. DFT often gives a metal weak moments that the real one lacks, so this one's may not be real."]}, "run_times": {"this_property": ["r²SCAN single point with electric field gradients (22 atoms, 480 k-points, spin-polarised): 5.3 min on 16 vCPUs (Intel Xeon).", "r²SCAN single point with electric field gradients on a coarser k-mesh as a check (22 atoms, 216 k-points, spin-polarised): 4.4 min on 16 vCPUs (Intel Xeon).", "r²SCAN single point (22 atoms, 216 k-points, spin-polarised): 1.9 min on 16 vCPUs (AMD EPYC).", "Together these used 3.1 vCPU-hours."]}}